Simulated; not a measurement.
{"formula": "PbO", "space_group": "Pbcm", "property": "point defect", "of": {"defect": "Tl on Pb's site"}, "method": {"name": "HSE06 supercell at one k-point, with the atoms held where r²SCAN+rVV10 left them after a search in PBEsol, and corrected for its size", "program": "VASP 6.6.1, with our DFT code for the band gap and the permittivities, and pydefect 0.10.1 for the correction", "known_error": "Only two deep acceptors' levels were checked, which were 0.06 and 0.13 eV deeper than measured; it binds localised holes less deeply than our study in r²SCAN, by up to 2 eV in the widest gaps."}, "notes": ["Spin–orbit coupling is left out, and could move a level in the 6p shell of Tl by half an eV or more, though hardly one in its 6s shell.", "Only the nearest neighbours are listed, so longer bonds may be left out.", "In such a compound of Pb, HSE06's gap may be too wide as well as too narrow, and the levels' depths err with it.", "The remaining notes are on the crystal's structure and ground state.", "The crystal's relaxation began in space group Pca2_1 with 8 atoms in the primitive cell, and ended within 0.03 Å of the higher symmetry of space group Pbcm.", "The gap in r²SCAN+rVV10 is typically 20 to 30% too narrow, by our tests.", "With spin–orbit coupling a gap in r²SCAN+rVV10 is usually too narrow, so it needn't be nearer the real one than the gap without."], "structure": {"cell": {"a": 5.93, "b": 5.508, "c": 4.706}, "sites": [["Pb", "4d", 0.2298, 0.0109, 0.25], ["O", "4d", 0.1329, 0.407, 0.25]], "relaxed_in": "r²SCAN+rVV10", "starting_structure": "a calculated one from the Materials Project"}, "values": {"host_band_gap_eV": 2.96, "stable_charges": [1, -1], "transition_levels": [{"charges": "+1/-1", "above_valence_band_eV": 0.98, "below_conduction_band_eV": 1.97}]}, "ground_state": {"method": "r²SCAN+rVV10", "program": "our DFT code", "energy_above_hull_meV_per_atom": 0, "magnetic_order": "none"}, "notes_on_the_results": {"notes": ["Charges from +1 to −1 were calculated, in a supercell of 64 atoms whose images lie 11.1 Å apart. There, at one mean-value k-point, away from Γ, VASP relaxed eight defect structures with PBEsol, and then, with r²SCAN+rVV10, the best at each charge that the defect held. A relaxation stops, often at its first step in the second functional, once it is predicted to gain under 4 meV more in the first or 8 meV in the second, and that gain is counted. One that runs out of steps may have up to 50 meV left. The size correction (after Kumagai and Oba) uses a static permittivity of 9 to over 200 by axis.", "VASP then ran HSE06 on four of the defect's structures and on the perfect cell, with the atoms held. Those are the states that were stable in r²SCAN or might become so, and the hybrid hasn't tested any other charge. The valence-band top is the perfect cell's highest level, moved by r²SCAN's step from its k-point to the true top, and the gap of 3.0 eV is HSE06's by our DFT code. These values leave out spin–orbit coupling, which narrows the ground state's gap by 0.12 eV.", "As the Fermi level rises through the gap, the defect's charge goes from +1 to −1. (+1/−1) lies 0.98 eV above the valence-band top and 1.97 eV below the conduction-band bottom. It takes more than one electron at once (negative U), and there the charge 0 lies 0.10 eV higher.", "Counting from the valence-band top, the study from r²SCAN+rVV10's energies, in the same gap, has (+1/0) at 0.85 eV; (0/−1) at 0.94 eV. That study's energy at a charge of 0 isn't plain r²SCAN's, whose self-interaction tends to spread a carrier. The trapped hole's energy is taken from its orbital, as calculated in the same structure without that carrier.", "At a charge of −1, it has 4 O at 2.49 to 2.63 Å, where Pb had 4 O at 2.23 to 2.46 Å. At a charge of +1, it has 4 O at 2.14 to 2.20 Å, where Pb had 4 O at 2.23 to 2.46 Å, and lies 0.4 Å off the site.", "With self-interaction taken out, the study in r²SCAN traps a hole 0.94 eV from the valence-band top, at a charge of 0. Methods can differ by half an eV or more on such a carrier, even on one structure."]}, "run_times": {"this_property": ["Our DFT code, r²SCAN single point, 2 runs (8 atoms): 5 s (72 k-points) and 8 s (240 k-points) on 4 vCPUs (AMD EPYC 9R45).", "Our DFT code, r²SCAN single point with band energies, 4 runs (8 atoms): from 6 s (72 k-points, bands at 15 k-points) to 11 s (72 k-points, bands at 91 k-points) on 4 vCPUs, summing to 37 s.", "Our DFT code, r²SCAN single point with band energies (8 atoms, 72 k-points, bands at 49 k-points): 4 s on 16 vCPUs (AMD EPYC).", "Our DFT code, HSE06 single point with band energies (8 atoms, 64 k-points, bands at 5 k-points): 53 s on 16 vCPUs (AMD EPYC).", "Our DFT code, r²SCAN DFPT Γ-point phonons, permittivity and Born charges with their ground state (8 atoms, 96 k-points, further k-points of its own for the field's response): 1.8 min on 4 vCPUs (Intel Xeon Platinum 8375C).", "Our DFT code, r²SCAN DFPT Γ-point phonons with their ground state (8 atoms, 384 k-points): 72 s on 4 vCPUs (AMD EPYC 9R45).", "pydefect, finite-size charge corrections, 16 runs: 2 to 4 s each on 4 vCPUs, summing to 55 s.", "Its runs, timed or not, include those on the perfect crystal, and the semilocal search for the defect's structures."]}}